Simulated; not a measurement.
{"formula": "AgMgVO4", "space_group": "Pnma", "property": "point defect", "of": {"defect": "Tb on Ag's site"}, "method": {"name": "HSE06 supercell at one k-point, with the atoms held where r²SCAN left them after a search in PBEsol, and corrected for its size, with the 4f electrons of Tb held in the core, as many as Tb³⁺ has", "program": "VASP 6.6.1, with our DFT code for the band gap and the permittivities, and pydefect 0.10.1 for the correction", "known_error": "This sort of defect wasn't checked systematically, but donors' levels deeper than 0.1 eV were 0.3 eV from measured ones on average, and anion vacancies' 0.5 eV; any level at which the 4f shell of Tb gains or loses an electron is missing, and so is any charge that needs one."}, "notes": ["Charges from +2 to −4 were calculated, in a supercell of 112 atoms whose images lie 11.6 Å apart. There, at one mean-value k-point, away from Γ, VASP relaxed 34 defect structures with PBEsol, and then, with r²SCAN, the best at each charge that the defect held. A relaxation stops, often at its first step in the second functional, once it is predicted to gain under 4 meV more in the first or 8 meV in the second, and that gain is counted. One that runs out of steps may have up to 50 meV left. The size correction (after Kumagai and Oba) uses a static permittivity of 13 to 30 by axis.", "The 4f electrons of Tb are held in the core, so any band edge, level or trapping that they would bring is left out.", "Each charge's spin was chosen at a k-point that splits degenerate levels, and in PBEsol unless another came close there, so a higher one may be the true one. Only the nearest neighbours are listed, so longer bonds may be left out.", "In such a compound of V, HSE06's gap may be too wide as well as too narrow, and the levels' depths err with it.", "The remaining notes are on the crystal's structure and ground state.", "r²SCAN puts Cu's and Ag's filled d levels too high, so such a compound's gap is typically 0.8 to 1.5 eV too narrow, and can close."], "caution": "Some of these results are doubtful; see the notes after them.", "values": {"host_band_gap_eV": 3.82, "stable_charges": null, "transition_levels": [{"charges": "+2/+1", "above_valence_band_eV": 2.08, "below_conduction_band_eV": 1.73}, {"charges": "+1/0", "above_valence_band_eV": 2.42, "below_conduction_band_eV": 1.4}, {"charges": "0/-1", "above_valence_band_eV": null, "below_conduction_band_eV": null}]}, "structure": {"cell": {"a": 9.408, "b": 6.705, "c": 5.315}, "sites": [["Ag", "4c", 0.1507, 0.25, 0.4973], ["Mg", "4a", 0, 0, 0], ["V", "4c", 0.3218, 0.25, 0.023], ["O", "4c", 0.1348, 0.25, 0.0584], ["O", "4c", 0.3841, 0.25, 0.7141], ["O", "8d", 0.1144, 0.5516, 0.6833]], "relaxed_in": "r²SCAN", "starting_structure": "a calculated one from the Materials Project"}, "ground_state": {"method": "r²SCAN", "program": "our DFT code", "energy_above_hull_meV_per_atom": 11, "magnetic_order": "none"}, "notes_on_the_results": {"notes": ["VASP then ran HSE06 on four of the defect's structures and on the perfect cell, with the atoms held. Those are the states that were stable in r²SCAN or might become so, and the hybrid hasn't tested any other charge. The valence-band top is the perfect cell's highest level, moved by r²SCAN's step from its k-point to the true top, and the gap of 3.8 eV is HSE06's by our DFT code.", "The study in r²SCAN has these doubts. At a charge of −1, but for the move of the conduction-band bottom to HSE06's, electrons are bound hardly more deeply than in the perfect crystal, if at all, and may lie on the host. So that charge isn't counted. Whether a charge more negative than 0 is stable isn't known, since that turns on an energy that this method can't give. The hybrid ran only on its structures, so a level beside a charge of −1 isn't settled here either.", "As the Fermi level rises through the gap, the defect's charge seems to go from +2 to +1, then 0, then −1. (+2/+1) lies 2.08 eV above the valence-band top and 1.73 eV below the conduction-band bottom. (+1/0) lies 2.42 eV above the valence-band top and 1.40 eV below the conduction-band bottom. (0/−1) isn't settled, and came out 3.48 eV above the valence-band top and 0.34 eV below the conduction-band bottom.", "Counting from the valence-band top, the study from r²SCAN's energies, in the same gap, has (+2/+1) at 2.51 eV; (+1/0) at 2.79 eV; (0/−1) at 3.30 eV. Not all of that study's levels are settled.", "At a charge of +2, it has 5 O at 2.20 to 2.51 Å, where Ag had 4 O at 2.28 to 2.48 Å. At a charge of +1, with one unpaired electron and 91% of the atoms' spin on one V, it has 7 O at 2.22 to 2.54 Å, where Ag had 4 O at 2.28 to 2.48 Å, and lies 0.3 Å off the site. At a charge of 0, with two unpaired electrons and 92% of the atoms' spin on two V, it has 9 O at 2.26 to 2.68 Å, where Ag had 4 O at 2.28 to 2.48 Å. At a charge of −1, with three unpaired electrons and 91% of the atoms' spin on three V, it has 6 O at 2.20 to 2.60 Å, where Ag had 4 O at 2.28 to 2.48 Å.", "At a charge of −1, HSE06 leaves a force of 2.4 eV/Å, net of any in the perfect cell, on an atom, so that state might gain up to some tenths of an eV by relaxing."]}, "run_times": {"this_property": ["Our DFT code, r²SCAN single point (28 atoms, 36 k-points): 16 s on 4 vCPUs (AMD EPYC).", "Our DFT code, HSE06 single point with band energies (28 atoms, 32 k-points, bands at 3 k-points): 2.3 min on 16 vCPUs (AMD EPYC).", "Our DFT code, r²SCAN single point with band energies (28 atoms, 64 k-points, bands at 4 k-points): 22 s on 4 vCPUs (AMD EPYC).", "Our DFT code, r²SCAN DFPT Γ-point phonons, permittivity and Born charges with their ground state (28 atoms, 48 k-points, further k-points of its own for the field's response): 2.2 min on 16 vCPUs (AMD EPYC).", "pydefect, finite-size charge corrections, 35 runs: 2 to 4 s each on 4 vCPUs, summing to 99 s.", "Its runs, timed or not, include those on the perfect crystal, and the semilocal search for the defect's structures."]}}